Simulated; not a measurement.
{"formula": "Zr3Fe3GaGe2", "space_group": "P-62m", "property": "orbital make-up of the electronic states", "method": {"name": "r²SCAN, with Löwdin's projections of the states", "program": "our DFT code", "known_error": "In our tests on 61 crystals, our DFT code and VASP agreed within 0.05 eV on a centre and 1 point on a share nine times in ten, but another choice of orbitals often changes a share by 10 to 60% of itself, and typically moves a centre by 0.1 eV, or by 0.3 for an early metal's d and 0.7 for a metal's p."}, "notes": ["Our DFT code projects the states on free atoms' orbitals, made orthogonal by Löwdin's method, and our own script averages over energy, so counts and shares are approximate.", "A shell's centre is the mean energy of the middle 80% of its filled states, over all its element's atoms, and its marks are the means around their 10% and 90% points. Its count includes its share of the bonds, so a formally empty shell has one too.", "Energies are from the Fermi level, and states are counted down to −12 eV, or −17 for Zr 4d, Ga 4s, Ga 4p, Ge 4s and Ge 4p. A shell may have gaps between its marks, so its centre is a mean and needn't be a level. Weight in a distant band can pull a mark far out, and the centre too.", "Densities of states are of both spins, and are converged to about 5%, except beside narrow peaks and in dips. Those at the Fermi level are averaged over about 0.1 eV, so beside a steep edge they take in its tail.", "The rest of the states lies in shells that aren't named, such as most elements' outer s, or in no orbital, as between the atoms. Most metals' empty p shells aren't projected on, so their neighbours' counts and shares take in part of that weight.", "The remaining notes are on the crystal's structure and ground state.", "r²SCAN puts the magnetic metals Cr, Fe and Co too low in energy beside many of their compounds, so one that has been made can seem unstable, most of all where that element is among its competing phases.", "A non-collinear magnetic order, of which none was calculated, may be lower.", "r²SCAN can give a metal moments that are too large, or that the real one lacks, and can choose the wrong order."], "caution": "The crystal's structure or ground state is in some doubt; see the notes after the results.", "values": {"filled_shells": {"Zr 4d": {"electrons_per_atom": 3.2, "centre_eV": -2.17, "lower_mark_eV": -6.1, "upper_mark_eV": -0.5}, "Fe 3d": {"electrons_per_atom": 6.7, "centre_eV": -2.6, "lower_mark_eV": -4.1, "upper_mark_eV": -0.6}, "Ga 4s": {"electrons_per_atom": 1.2, "centre_eV": -7.25, "lower_mark_eV": -8.3, "upper_mark_eV": -3.1}, "Ga 4p": {"electrons_per_atom": 2.8, "centre_eV": -2.89, "lower_mark_eV": -5.3, "upper_mark_eV": -0.8}, "Ge 4s": {"electrons_per_atom": 1.3, "centre_eV": -9.23, "lower_mark_eV": -10.1, "upper_mark_eV": -6.4}, "Ge 4p": {"electrons_per_atom": 3.2, "centre_eV": -3.09, "lower_mark_eV": -4.9, "upper_mark_eV": -1.3}}, "states_at_the_fermi_level_per_eV_per_atom": 0.7, "mean_states_per_eV_per_atom_in_ranges_from_the_fermi_level": {"−1.5 to 0 eV": 0.83, "−0.3 to 0 eV": 0.69, "0 to 0.3 eV": 0.73, "0 to 1.5 eV": 0.56}, "shares_at_the_fermi_level_percent": {"Fe 3d": 53, "Zr 4d": 33, "Ge 4p": 4, "Ga 4p": 4, "the rest": 5}, "states_at_the_fermi_level_per_eV_per_atom_of_its_element": {"Zr 4d": 0.7, "Fe 3d": 1.11, "Ga 4s": 0.013, "Ga 4p": 0.24, "Ge 4s": 0.005, "Ge 4p": 0.13}}, "structure": {"cell": {"a": 6.752, "c": 3.732}, "sites": [["Zr", "3f", 0.4112, 0, 0], ["Fe", "3g", 0.7544, 0, 0.5], ["Ga", "1a", 0, 0, 0], ["Ge", "2d", "1/3", "2/3", 0.5]], "relaxed_in": "r²SCAN", "starting_structure": "a calculated one, made by putting other elements into a structure from the Materials Project or the Crystallography Open Database and relaxing it with the learned potential PET-OMat"}, "ground_state": {"method": "r²SCAN", "program": "our DFT code", "energy_above_hull_meV_per_atom": 51, "magnetic_order": "antiferromagnetic"}, "notes_on_the_results": {"notes": ["Within 1.5 eV of the Fermi level the density of states, per eV and atom and averaged over about 0.1 eV, is highest (1.22) at −1.00 eV. It stays above half of that from −1.43 to −0.48 eV. Within 1.5 eV of the Fermi level it is lowest (0.26) at +0.55 eV.", "The remaining notes are on the crystal's structure and ground state.", "In its magnetic order, a distortion shifts atoms by up to 0.04 Å, which is averaged out in the structure that is given."]}, "run_times": {"this_property": ["Our DFT code, r²SCAN single point with density of states (18 atoms, 180 k-points, 1,080-point k-mesh for the density of states, spin-polarised): 3.6 min on 16 vCPUs (AMD EPYC)."]}}